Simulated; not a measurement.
{"formula": "CsK2ReO4", "space_group": "I-4", "property": "refractive index and optical absorption", "method": {"name": "r²SCAN by independent particles, moved to HSE06's gap, without excitons, local fields, phonons or spin–orbit coupling", "program": "dft", "known_error": "In our tests on 54 crystals with direct gaps over 1.2 eV, it missed the refractive index measured below the gap by 3% on average, while Abbe numbers were about a quarter too high, and absorption near the edge was often only half the measured."}, "notes": ["If p, d or f levels of Re form a band edge, spin–orbit coupling mixes them, which can brighten a weak or forbidden transition, though not one that parity forbids.", "The onsets share the error of HSE06's gap. In our tests on 25 oxides of early transition metals to which it gave 2 to 4 eV, HSE06 missed the measured gap, mostly an edge of absorption, by 0.4 eV on average, and was usually too wide.", "Coordinates of k are in the reciprocal axes of the conventional cell.", "The remaining notes are on the crystal's structure and ground state.", "The gap in r²SCAN is typically 20 to 30% too narrow, by our tests."], "values": {"refractive_index_at_long_wavelengths": 1.85, "electronic_permittivity": 3.41, "refractive_index_at_589_nm": 1.9, "refractive_index_at_589_nm_by_polarisation": {"across c": 1.93, "along c": 1.84}, "birefringence_at_long_wavelengths": 0.093, "birefringence_at_589_nm": 0.091, "abbe_number": 20, "onset_of_direct_absorption_at_1_per_μm_eV": 3.43, "onset_above_band_gap_eV": 0.07, "onset_of_direct_absorption_at_10_per_μm_eV": 4.72, "direct_absorption_at_589_nm_per_μm": 0, "efficiency_of_an_ideal_solar_cell_0.5_μm_thick_by_direct_absorption_percent": 1.5}, "structure": {"cell": {"a": 6.317, "c": 8.345}, "sites": [["Cs", "2a", 0, 0, 0], ["K", "2b", 0, 0, 0.5], ["K", "2c", 0, 0.5, 0.25], ["Re", "2d", 0, 0.5, 0.75], ["O", "8g", 0.1766, 0.2821, 0.7004]], "relaxed_in": "r²SCAN", "starting_structure": "a calculated one from the Alexandria database"}, "ground_state": {"method": "r²SCAN", "program": "dft", "energy_above_hull_meV_per_atom": 28, "magnetic_order": "none"}, "notes_on_the_results": {"notes": ["Every transition is moved up by 0.97 eV, which makes the least direct gap 3.43 eV, as in HSE06. The band gap in HSE06 is 3.36 eV, and without phonons nothing is absorbed between the two.", "The transition across r²SCAN's least direct gap, at the zone-boundary point k = (0.5, 0, 0.5), is weak: its Kane energy 2|p|²/m is 0.05 eV, as a mean over polarisations (0.05 across c and 0.04 along c). The first transition at that point whose mean Kane energy is 1 eV or more lies 1.55 eV higher.", "Up to 10 eV, the mean ε₂, smoothed by 0.1 eV, has 6 peaks, of which the lowest in energy and the most prominent are 0.76 at 3.6 eV, 2.6 at 5.1 eV, 3.8 at 6.0 eV and 8.2 at 6.7 eV."]}, "run_times": {"this_property": ["HSE06 single point with band energies (8 atoms, 4×4×4 k-mesh, bands at 1 k-point): 9 s on 16 vCPUs (AMD EPYC).", "r²SCAN single point with independent-particle optics (8 atoms, 5×5×5 k-mesh, 71 bands, k·p interpolation between the k-points): 16 s on 4 vCPUs (AMD EPYC).", "r²SCAN single point with independent-particle optics (8 atoms, 5×5×5 k-mesh, 1 k-point for the optics, 19 empty bands): 7 s on 4 vCPUs (AMD EPYC).", "Together these used 3.9 vCPU-minutes."]}}